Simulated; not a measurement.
{"step": "SiHN(CH3)2* → SiN(CH3)2* + H*", "face": "tetragonal WSi₂(112)", "about": "Part of a network of reactions for the thermal atomic layer deposition of WSi2 on itself. The slab was cut from the crystal at rev-vdW-DF2's lattice (a = 3.226, c = 7.858 Å), and is 8.4 Å thick, with its lowest 57% of atoms held and Si outermost. In rev-vdW-DF2 it had the lowest surface energy of 19 endings of 9 low-index faces that aren't polar, each in its smallest cell, at chemical potentials midway between those of the film's equilibria with its two neighbouring solids. In rev-vdW-DF2's tests of this slab with Cl, CO and an adatom, a finer k-mesh than the energies' moved an energy of adsorption by up to 0.005 eV (0.3%), a wider cell (where the site was the same) by 0.04 eV (2.4%), and more held layers by 0.09 eV (5.5%), where the percentages are of those energies' mean size. Its outer atoms shift off their symmetric places, in patterns that lie within 0.02 eV a cell of one another. The film is taken to be this form of the crystal, though it may grow in another, or be amorphous.", "method": "Plane-wave PAW DFT in our DFT code. rev-vdW-DF2 made the structures and vibrations, from starts that learned potentials proposed, and r²SCAN+rVV10, optB88-vdW and RPBE are single points on those structures. optB88-vdW is close kin to rev-vdW-DF2, so their agreement shows little, and RPBE has no dispersion, so it binds large fragments too weakly. A star marks what is adsorbed. Each fragment is alone in its cell on a clean face, where a film that grows is crowded and rough. Energies are electronic, with no zero-point energy unless they say so. The slab is W24Si60, with its lowest 48 atoms held, in a cell of 1.24 nm² by 25 Å, with a dipole correction. Its k-mesh is 2×2 shifted for structures and 3×3 for energies, which are extrapolated from a Gaussian smearing of 0.2 eV. Each energy had a search for lower electronic states. rev-vdW-DF2's also tested for a magnet, and the other methods have spin only where it found one. Wavenumbers are with the slab held still, so by the reduced mass the stretch of a bond to one of its atoms is too low, by up to about half where that atom is much the lighter. Reactants and products are each at their lowest found, and apart, from runs that aren't among those timed here. Atoms count as bonded within 1.22 times the sum of their covalent radii plus 0.1 Å, and hollows of different stacking aren't told apart.", "search": "The learned potential PET-MAD began 18 scans and 40 guesses with the bonds half made, and refined the lowest, which it also tried at 24 other places. Another learned potential climbed from 32 copies of the lowest tops. DFT tried 2 of the lowest paths, and a lower one may exist. Moves between sites and conformers are taken to be faster than the step. One calculator jumped between all these structures, which is the likely cause of any warning on its trajectory's energy.", "known_errors": ["Against 15 barriers of small molecules on Ru, Rh, Ir and NiAl, derived from measurements (three are those of functionals that match molecular beams, one of them RPBE), the mean absolute error was 0.41 eV (46% of the mean size) in rev-vdW-DF2, 0.50 (55%) in r²SCAN+rVV10, 0.35 (39%) in optB88-vdW and 0.16 (18%) in RPBE. On average rev-vdW-DF2 put the 7 from the gas 0.56 eV (77%) too low, the 5 splittings on the surface 0.29 eV (31%) too low and the 3 recombinations 0.28 eV (22%) too high. In rev-vdW-DF2, 29 differences between them of over 0.2 eV (0.87 on average) were 58% off, and 86% had the right sign. So rev-vdW-DF2 missed our pass mark (0.2 eV and 25%, with differences under 50% off and 85% right in sign). RPBE met it. Trends between faces are barely tested. No measured case had a halogen, a precursor or a large ligand, or was on Mo or a silicide.", "A random 162 steps were searched again on PET-MAD alone, about three times as hard and from another seed. In rev-vdW-DF2 its top was over 0.1 eV lower (about 14% of a typical barrier) in 24, and that much higher in 11. Only 10 of the lower ones were converged saddles that lead to the products, and those were at most 0.5 eV lower.", "As a test of the program alone, VASP made r²SCAN+rVV10 single points on the same structures for 1099 steps of smaller fragments without spin. Its barriers differed from our DFT code's by a mean 0.004 eV (0.6% of their mean size), and by at most 0.03."], "outcome": "The top is a saddle that was converged on DFT's forces, with a negative curvature along its mode. DFT relaxations from its two sides gave the structures before and after it. Those could stop at 0.05 eV/Å, so either may be a shelf and no true minimum.", "top_above_the_reactants_eV": {"r²SCAN+rVV10": 1.03, "optB88-vdW": 0.84, "RPBE": 0.68}, "reaction_energy_eV": {"rev-vdW-DF2": -0.02, "r²SCAN+rVV10": 0.07, "optB88-vdW": -0.09, "RPBE": -0.07, "range": "0.16 eV, of values near zero (0.16 eV without RPBE)", "signs": "differ"}, "rates": {"about": "By transition-state theory, at kT/h over the highest in free energy of the top and the two sides, with no tunnelling, diffusion or count of equivalent paths. Where two fragments meet, a constant is per site, and is to be multiplied by both coverages. The adsorbate's atoms vibrate harmonically on a rigid slab, with imaginary modes and those under 50 cm⁻¹ raised to that, which understates the entropy of what is loosely bound.", "°C": [200, 300, 400], "forward": {"rev-vdW-DF2_zero_point_change_to_the_top_eV": -0.05, "rev-vdW-DF2_prefactor_over_the_top_at_300_°C_per_s": "7.7e+13", "log10_rate_constant_per_s": {"rev-vdW-DF2": [4.4, 6.1, 7.3], "r²SCAN+rVV10": [3.4, 5.3, 6.6], "optB88-vdW": [5.4, 6.9, 8.0], "RPBE": [7.2, 8.4, 9.2], "range": [3.8, 3.1, 2.6], "range_without_RPBE": [2.0, 1.6, 1.4]}}, "backward": {"rev-vdW-DF2_zero_point_change_to_the_top_eV": -0.03, "rev-vdW-DF2_prefactor_over_the_top_at_300_°C_per_s": "4.8e+13", "log10_rate_constant_per_s": {"rev-vdW-DF2": [3.8, 5.5, 6.8], "r²SCAN+rVV10": [3.8, 5.5, 6.8], "optB88-vdW": [4.1, 5.8, 7.0], "RPBE": [6.1, 7.4, 8.4], "range": [2.3, 1.9, 1.6], "range_without_RPBE": [0.3, 0.3, 0.2]}}}, "in_rev-vdW-DF2": {"apart": {"SiHN(CH3)2*": "N to 1 Si; Si to 4 Si and 1 W", "SiN(CH3)2*": "N to 1 Si; Si to 3 Si and 1 W", "H*": "H to 1 Si"}, "along_the_path": {"before": {"eV_against_the_top_on_the_structures_mesh": -0.02, "parting_Si10–H11_Å": 1.8, "bonded": "Si to 2 Si and 1 W; H to 1 Si"}, "top": {"eV_against_the_top_on_the_structures_mesh": 0.0, "parting_Si10–H11_Å": 2.15, "bonded": "Si to 2 Si and 1 W; H to 1 Si"}, "after": {"eV_against_the_top_on_the_structures_mesh": -0.02, "parting_Si10–H11_Å": 2.63, "bonded": "Si to 2 Si and 1 W; H to 1 Si"}}, "at_the_top": {"bonds_to_the_slab_Å": {"Si10–Si(s)": [2.28, 2.64], "Si10–W(s)": [2.41], "H11–Si(s)": [1.56]}, "own_bonds_Å": {"C1–N5": 1.46, "N5–C6": 1.46, "N5–Si10": 1.7}, "bader_charge_e": -0.42, "bader_charges_e": {"C1": 0.34, "N5": -1.47, "C6": 0.35, "Si10": 0.92}, "work_function_eV": {"clean": 4.63, "with_it": 3.92}, "d_band_centre_of_the_bonded_atoms_when_clean_eV": -0.31, "largest_move_of_a_slab_atom_Å": 0.55, "wavenumbers_cm-1": "76i 53 57 71 140 190 204 214 255 332 357 397 618 699 981 1048 1076 1123 1155 1275 1395 1418 1420 1429 1443 1466 1785 2896 2898 2943 2950 2998 3012", "structure_Å": "C1 0.00 0.00 3.35; H2 0.47 -0.77 2.72; H3 -0.90 -0.44 3.82; H4 0.71 0.27 4.16; N5 -0.35 1.17 2.56; C6 -0.99 2.24 3.32; H7 -1.92 1.88 3.78; H8 -1.24 3.08 2.65; H9 -0.33 2.61 4.12; Si10 0.20 1.37 0.96; H11 2.20 1.85 1.58; W(s) 0.63 0.32 -1.16; Si(s) -0.38 3.10 -0.39; Si(s) 2.66 1.76 0.10"}}, "notes_on_the_results": {"doubts": ["SiHN(CH3)2* moves an atom of the slab by 0.81 Å, so it doesn't simply lie on the face as that was cut."]}, "run_times": ["a search for a fragment's poses with the learned potential PET-MAD (95 atoms): 656 s on 16 vCPUs (Intel Xeon).", "a search for a step's saddles with the learned potential PET-MAD (95 atoms): 1,333 s on 16 vCPUs (AMD EPYC).", "rev-vdW-DF2 search for a saddle and its ends in our DFT code, with the learned potential PET-MAD choosing the steps, 2 runs (95 atoms): 309 to 1,287 s each on 16 vCPUs (Intel Xeon).", "rev-vdW-DF2 relaxation of a slab in our DFT code (84 atoms): 26 s on 16 vCPUs (AMD EPYC).", "rev-vdW-DF2 single point on a slab in our DFT code, with a search for lower electronic states, 3 runs (84 to 95 atoms): 16 to 343 s each on 16 vCPUs (AMD EPYC, Intel Xeon).", "r²SCAN+rVV10 single point on a slab in our DFT code, with a search for lower electronic states, 2 runs (84 to 95 atoms): 82 to 120 s each on 16 vCPUs (AMD EPYC).", "optB88-vdW single point on a slab in our DFT code, with a search for lower electronic states, 2 runs (84 to 95 atoms): 29 to 43 s each on 16 vCPUs (AMD EPYC).", "RPBE single point on a slab in our DFT code, with a search for lower electronic states, 2 runs (84 to 95 atoms): 19 to 27 s each on 16 vCPUs (AMD EPYC).", "searches for saddles and their ends with a learned potential, and not DFT (95 atoms): 7 s on one shared H100.", "rev-vdW-DF2 force constants of an adsorbate by finite differences in our DFT code, 2 runs (95 atoms): 422 to 561 s each on 16 vCPUs (AMD EPYC)."]}